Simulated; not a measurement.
{"subject": "A step of wet etching: the Si–N bond of Si(OH)₃–NHSiF₃, attacked in water by HF with H₃O⁺, with 3 further water molecules", "context": "The cluster is a free molecule that stands for one site of silicon nitride, with no lattice to hold it. The etchant is met in acidified HF. Clusters and etchants are crossed systematically, so this needn't be a workable etch, and one step's rate isn't a film's etch rate.", "cluster_smiles": "O[Si:1](O)(O)[NH:2][Si](F)(F)F", "etchant_smiles": "[FH:3].[OH3+]", "numbered_atoms": "1 is the centre, 2 leaves it, and 3 or an atom like it attacks. Protons on N, O, S and halogens are free to move, so the names are of the starting forms.", "total_charge": 1, "method": {"search": "A learned potential (OrbMol-v2), with a correction for the solvent that we fitted to DFT, searched at random for the complexes, intermediates and saddles, with protons passing directly or by way of the other molecules. It kept only paths on which the named etchant breaks the named bond, though a water may bind the centre too, and which leave the cluster's other bonds whole. So an attack by another of the molecules, on another bond or on a capping group may be faster. Most of that search ran on a quicker network that we taught to copy the potential, which then refined the lowest. All structures are closed shells, so no path by way of radicals, or of the solid's own electrons and holes, was searched.", "structures_and_vibrations": "B3LYP-D4 in PySCF, in a C-PCM continuum of water with SMD's radii (but at least 2 Å for metals), then converged the lowest candidates, followed each saddle downhill to both its ends by relaxations in short steps, and gave the vibrations, by differences of its forces. Its basis is def2-SVP on H to F, and def2-TZVP on heavier atoms without the main groups' f functions, with diffuse functions on N, chalcogens and halogens. Every structure, vibration and energy here is from DFT or beyond. ", "energies": "Final energies are single points by PySCF, in the def2-TZVPD basis with density fitting, in SMD's continuum of water at 25 °C, with SMD18's radii for Br and I and at least 2 Å for each metal. Elements past Kr have def2's scalar-relativistic core potentials, and there is no other relativity, no spin–orbit coupling and no counterpoise correction. The second continuum is C-PCM, with 1.2 times the van der Waals radii (1.32 Å for H, and at least 2.4 Å for metals) and no surface tensions. The values in a vacuum are on the same structures. There most ions with two or more negative charges don't bind their last electrons, which only the basis holds in. CCSD(T) is a composite estimate of its basis limit in a vacuum, with ωB97M-V's solvation energy added: Hartree–Fock in quadruple zeta, MP2's correlation extrapolated from triple and quadruple zeta (both by PySCF), and Psi4's DLPNO-CCSD(T) less its local MP2 in triple zeta, with its normal cut-offs, but for a tight one on pairs and looser ones on triples. The bases are jun-cc-pV(n+d)Z for H, B to F and Al to Cl, cc-pwCVnZ for the d block, and aug-cc-pwCVnZ less its highest diffuse shell for the heavier p block, with core potentials from Cu on. The d block's outer cores and the heavier p block's d shells are correlated, and other cores are frozen. On 14 small reactions of ours, the local approximation was 0.014 eV (0.6% of their mean size) from canonical CCSD(T) on average, and at most 0.04 eV (3%), and bound every complex a little too weakly.", "charges_and_bond_orders": "Charges, Wiberg's bond orders (both in intrinsic atomic orbitals) and frontier levels are ωB97M-V's in SMD. Atoms are numbered by their lines in that point's own structure, and angles are in degrees.", "free_energies": "A free energy adds to each method's energy the zero-point and thermal terms of a rigid rotor and harmonic oscillator, with Grimme's free-rotor entropy for soft modes, at 1 mol/L. Each state is the lowest arrangement that was found for it, with no symmetry number or entropy of conformers, so values are for one bond. Changes of conformer and of hydrogen bonds, the moves of protons away from an intermediate's centre or within the reactants' and products' complexes, and a metal's uptake of water are all taken to be fast.", "barriers_and_rates": "The barrier is the largest rise in free energy along the path, from the separate reactants, their complex, or any intermediate that is reached before that rise's top. B3LYP-D4, with estimated thermal terms, judges which minima off the path are so reached. But where such a minimum seemed deep enough to raise the barrier, and its way in lay within about 30 kJ/mol of that top, ωB97M-V at 25 °C settles it for all methods. Every method's barrier is along the path that is lowest by ωB97M-V, which needn't be its own lowest. Rates are Eyring's, with no tunnelling or recrossing. The continuum is that of pure water at 25 °C at every temperature, which is a rough stand-in for a hot or concentrated bath, and its own entropy is counted in the energy. Bringing molecules together costs a gas's entropy here, so a barrier from the separate reactants probably grows too fast with temperature, by roughly 15 kJ/mol in 100 K, and these rates give no reliable activation energy."}, "known_errors": "These calculations missed their check against measurements, in every method. On 31 measured rates of molecules in water, ωB97M-V's barriers are 13 kJ/mol (17%) off on average, which is over a hundredfold in rate. It orders 49 of 53 clearly different pairs of molecules' rates rightly, but its differences are about as far off as the measured ones are large. Against 19 etch rates of Si, Ge and their compounds, each taken as one site's barrier, it's 27 kJ/mol (30%) off, and orders only 16 of 21 clear pairs rightly, so it doesn't predict selectivities. Its 22 activation energies are 30 kJ/mol (51%) too low on average. No molecule tested an oxidation, fluoride's attack on Si, or any bond of Si or Ge but Si–O, and nothing tested HfO₂, ZrO₂, a low-k film or any III–V compound but AlN. For Si–N bonds, ωB97M-V's barriers are 38 kJ/mol (40%) too low on average against six etch rates of silicon nitride, and they wrongly make it faster than silica in dilute HF. In our own tests, three new searches in place of the one, with an earlier and less thorough way of following them up, moved 102 barriers by 4 kJ/mol (6%) on average, 13 of them by over 10, and by at most 26. Converging and vibrating the structures again in a triple-zeta basis on every atom moved 21 smaller cases' barriers by 1.2 kJ/mol (1.4%) on average, and by at most 4. The forces leave out the grid's response. Adding it, on a finer grid, moved 34 structures' free energies by 0.3 kJ/mol on average (0.4% of a typical barrier), and by at most 3.", "separate_reactants": {"about": "The zero of every level is the cluster alone at 1 mol/L, and the etchant together with its waters at 1 mol/L, each in the continuum. That leaves out the coming together of HF and H₃O⁺ from a dilute bath, whose free energy is +21 kJ/mol by ωB97M-V at 1 mol/L, from three waters round each.", "cluster": {"centre": "Si2", "centre's_charge": 1.94, "centre's_neighbours": [{"atoms": "Si2–N5", "group": "NH(Si), which leaves", "length_ang": 1.722, "bond_order": 0.71, "charge": -1.24, "hydrogen_bonds_accepted": 0}, {"atoms": "Si2–O1", "group": "OH", "length_ang": 1.631, "bond_order": 0.76, "charge": -0.91, "hydrogen_bonds_accepted": 0, "angle_from_the_leaving_atom": 108}, {"atoms": "Si2–O3", "group": "OH", "length_ang": 1.636, "bond_order": 0.76, "charge": -0.91, "hydrogen_bonds_accepted": 0, "angle_from_the_leaving_atom": 115}, {"atoms": "Si2–O4", "group": "OH", "length_ang": 1.636, "bond_order": 0.74, "charge": -0.91, "hydrogen_bonds_accepted": 0, "angle_from_the_leaving_atom": 101}], "highest_filled_eV": -10.99, "lowest_empty_eV": 0.519}, "etchant_with_its_waters": {"molecules": "HF + H₃O⁺ + 3 H₂O", "highest_filled_eV": -12.274, "imaginary_modes_counted_as_real_per_cm": ["30i"]}}, "mechanism": "associative: the centre takes a new group, and the bond breaks afterwards", "lowest_path_found": [{"point": "the reactants' complex", "molecules": "Si₂H₄NO₃F₃ + HF + H₃O⁺ + 3 H₂O", "free_energy_at_25_C_kJ_per_mol": {"ωB97M-V": 26.3, "PBE0-D3(BJ)": 22.2, "r²SCAN-D4": 22.8, "LC-ωPBE-D3(BJ)": 28.5, "ωB97M-V in C-PCM": 29.4}, "energy_without_thermal_terms_by_ωB97M-V_kJ_per_mol": -43.7, "centre": "Si2", "centre's_charge": 1.93, "centre's_neighbours": [{"atoms": "Si2–N5", "group": "NH(Si), which leaves", "length_ang": 1.726, "bond_order": 0.71, "charge": -1.24, "hydrogen_bonds_accepted": 0}, {"atoms": "Si2–O1", "group": "OH", "length_ang": 1.627, "bond_order": 0.79, "charge": -0.9, "hydrogen_bonds_accepted": 0, "angle_from_the_leaving_atom": 103}, {"atoms": "Si2–O3", "group": "OH", "length_ang": 1.642, "bond_order": 0.73, "charge": -0.88, "hydrogen_bonds_accepted": 1, "angle_from_the_leaving_atom": 113}, {"atoms": "Si2–O4", "group": "OH", "length_ang": 1.638, "bond_order": 0.73, "charge": -0.88, "hydrogen_bonds_accepted": 1, "angle_from_the_leaving_atom": 112}]}, {"point": "saddle 1", "what": "Between the two ends of its descents, Si2–F10 forms and H19 moves from F10 to O14.", "unstable_mode_per_cm": "189i", "that_mode_mostly_changes": ["Si2–F10", "F10–H19", "O14–H19"], "free_energy_at_25_C_kJ_per_mol": {"ωB97M-V": 52.9, "PBE0-D3(BJ)": 56.5, "r²SCAN-D4": 50.0, "LC-ωPBE-D3(BJ)": 57.6, "ωB97M-V in C-PCM": 64.6}, "energy_without_thermal_terms_by_ωB97M-V_kJ_per_mol": -23.0, "centre": "Si2", "centre's_charge": 1.89, "centre's_neighbours": [{"atoms": "Si2–N5", "group": "NH(Si), which leaves", "length_ang": 1.73, "bond_order": 0.71, "charge": -1.22, "hydrogen_bonds_accepted": 0}, {"atoms": "Si2–O1", "group": "OH", "length_ang": 1.639, "bond_order": 0.77, "charge": -0.9, "hydrogen_bonds_accepted": 0, "angle_from_the_leaving_atom": 120}, {"atoms": "Si2–O3", "group": "OH", "length_ang": 1.681, "bond_order": 0.65, "charge": -0.89, "hydrogen_bonds_accepted": 1, "angle_from_the_leaving_atom": 95}, {"atoms": "Si2–O4", "group": "OH", "length_ang": 1.672, "bond_order": 0.68, "charge": -0.85, "hydrogen_bonds_accepted": 1, "angle_from_the_leaving_atom": 118}, {"atoms": "Si2–F10", "group": "F", "length_ang": 2.21, "bond_order": 0.2, "charge": -0.61, "hydrogen_bonds_accepted": 1, "angle_from_the_leaving_atom": 81}], "other_changing_bonds": [{"atoms": "F10–H19", "length_ang": 1.246, "bond_order": 0.32}, {"atoms": "O14–H19", "length_ang": 1.123, "bond_order": 0.51}]}, {"point": "intermediate 1", "what": "an adduct", "molecules": "Si₂H₄NO₃F₄⁻ + 2 H₃O⁺ + 2 H₂O", "free_energy_at_25_C_kJ_per_mol": {"ωB97M-V": 32.4, "PBE0-D3(BJ)": 34.1, "r²SCAN-D4": 28.0, "LC-ωPBE-D3(BJ)": 36.2, "ωB97M-V in C-PCM": 41.1}, "energy_without_thermal_terms_by_ωB97M-V_kJ_per_mol": -52.2, "centre": "Si2", "centre's_charge": 1.91, "centre's_neighbours": [{"atoms": "Si2–N5", "group": "NH(Si), which leaves", "length_ang": 1.746, "bond_order": 0.7, "charge": -1.21, "hydrogen_bonds_accepted": 0}, {"atoms": "Si2–O1", "group": "OH", "length_ang": 1.71, "bond_order": 0.62, "charge": -0.83, "hydrogen_bonds_accepted": 1, "angle_from_the_leaving_atom": 123}, {"atoms": "Si2–O3", "group": "OH", "length_ang": 1.762, "bond_order": 0.53, "charge": -0.88, "hydrogen_bonds_accepted": 1, "angle_from_the_leaving_atom": 88}, {"atoms": "Si2–O4", "group": "OH", "length_ang": 1.694, "bond_order": 0.65, "charge": -0.84, "hydrogen_bonds_accepted": 1, "angle_from_the_leaving_atom": 120}, {"atoms": "Si2–F10", "group": "F", "length_ang": 1.715, "bond_order": 0.5, "charge": -0.65, "hydrogen_bonds_accepted": 0, "angle_from_the_leaving_atom": 91}]}, {"point": "saddle 2", "what": "Between the two ends of its descents, H22 moves from O11 to O3.", "unstable_mode_per_cm": "319i", "that_mode_mostly_changes": ["O3–H22", "O11–H22"], "free_energy_at_25_C_kJ_per_mol": {"ωB97M-V": 30.8, "PBE0-D3(BJ)": 31.5, "r²SCAN-D4": 24.6, "LC-ωPBE-D3(BJ)": 33.5, "ωB97M-V in C-PCM": 38.0}, "energy_without_thermal_terms_by_ωB97M-V_kJ_per_mol": -47.8, "note": "By ωB97M-V, with the thermal terms, it lies under a neighbouring minimum, and so is no barrier from that side.", "centre": "Si2", "centre's_charge": 1.91, "centre's_neighbours": [{"atoms": "Si2–N5", "group": "NH(Si), which leaves", "length_ang": 1.744, "bond_order": 0.7, "charge": -1.22, "hydrogen_bonds_accepted": 0}, {"atoms": "Si2–O1", "group": "OH", "length_ang": 1.698, "bond_order": 0.64, "charge": -0.83, "hydrogen_bonds_accepted": 1, "angle_from_the_leaving_atom": 121}, {"atoms": "Si2–O3", "group": "OH", "length_ang": 1.822, "bond_order": 0.46, "charge": -0.79, "hydrogen_bonds_accepted": 1, "angle_from_the_leaving_atom": 88}, {"atoms": "Si2–O4", "group": "OH", "length_ang": 1.673, "bond_order": 0.69, "charge": -0.88, "hydrogen_bonds_accepted": 1, "angle_from_the_leaving_atom": 120}, {"atoms": "Si2–F10", "group": "F", "length_ang": 1.704, "bond_order": 0.51, "charge": -0.65, "hydrogen_bonds_accepted": 0, "angle_from_the_leaving_atom": 92}], "other_changing_bonds": [{"atoms": "O3–H22", "length_ang": 1.264, "bond_order": 0.36}, {"atoms": "O11–H22", "length_ang": 1.155, "bond_order": 0.47}]}, {"point": "intermediate 2", "what": "an adduct", "molecules": "Si₂H₅NO₃F₄ + H₃O⁺ + 3 H₂O", "free_energy_at_25_C_kJ_per_mol": {"ωB97M-V": 4.1, "PBE0-D3(BJ)": 10.5, "r²SCAN-D4": 6.2, "LC-ωPBE-D3(BJ)": 10.4, "ωB97M-V in C-PCM": 9.4}, "energy_without_thermal_terms_by_ωB97M-V_kJ_per_mol": -78.2, "centre": "Si2", "centre's_charge": 1.9, "centre's_neighbours": [{"atoms": "Si2–N5", "group": "NH(Si), which leaves", "length_ang": 1.741, "bond_order": 0.7, "charge": -1.22, "hydrogen_bonds_accepted": 0}, {"atoms": "Si2–O1", "group": "OH₂", "length_ang": 1.866, "bond_order": 0.41, "charge": -0.7, "hydrogen_bonds_accepted": 0, "angle_from_the_leaving_atom": 88}, {"atoms": "Si2–O3", "group": "OH", "length_ang": 1.656, "bond_order": 0.74, "charge": -0.91, "hydrogen_bonds_accepted": 0, "angle_from_the_leaving_atom": 123}, {"atoms": "Si2–O4", "group": "OH", "length_ang": 1.685, "bond_order": 0.66, "charge": -0.85, "hydrogen_bonds_accepted": 1, "angle_from_the_leaving_atom": 119}, {"atoms": "Si2–F10", "group": "F", "length_ang": 1.71, "bond_order": 0.49, "charge": -0.62, "hydrogen_bonds_accepted": 0, "angle_from_the_leaving_atom": 90}]}, {"point": "saddle 3", "what": "Between the two ends of its descents, H18 moves from O14 to N5.", "unstable_mode_per_cm": "922i", "that_mode_mostly_changes": ["N5–H18", "O14–H18"], "free_energy_at_25_C_kJ_per_mol": {"ωB97M-V": 37.5, "PBE0-D3(BJ)": 39.9, "r²SCAN-D4": 33.2, "LC-ωPBE-D3(BJ)": 40.7, "ωB97M-V in C-PCM": 40.8}, "energy_without_thermal_terms_by_ωB97M-V_kJ_per_mol": -32.2, "centre": "Si2", "centre's_charge": 1.91, "centre's_neighbours": [{"atoms": "Si2–N5", "group": "NH(Si), which leaves", "length_ang": 1.829, "bond_order": 0.56, "charge": -1.12, "hydrogen_bonds_accepted": 1}, {"atoms": "Si2–O1", "group": "OH", "length_ang": 1.65, "bond_order": 0.75, "charge": -0.9, "hydrogen_bonds_accepted": 0, "angle_from_the_leaving_atom": 117}, {"atoms": "Si2–O3", "group": "OH₂", "length_ang": 1.829, "bond_order": 0.44, "charge": -0.72, "hydrogen_bonds_accepted": 0, "angle_from_the_leaving_atom": 91}, {"atoms": "Si2–O4", "group": "OH", "length_ang": 1.652, "bond_order": 0.75, "charge": -0.91, "hydrogen_bonds_accepted": 0, "angle_from_the_leaving_atom": 116}, {"atoms": "Si2–F10", "group": "F", "length_ang": 1.717, "bond_order": 0.49, "charge": -0.62, "hydrogen_bonds_accepted": 0, "angle_from_the_leaving_atom": 88}], "other_changing_bonds": [{"atoms": "N5–H18", "length_ang": 1.308, "bond_order": 0.41}, {"atoms": "O14–H18", "length_ang": 1.216, "bond_order": 0.42}]}, {"point": "intermediate 3", "what": "an adduct", "molecules": "Si₂H₆NO₃F₄⁺ + 4 H₂O", "free_energy_at_25_C_kJ_per_mol": {"ωB97M-V": 11.3, "PBE0-D3(BJ)": 20.4, "r²SCAN-D4": 14.1, "LC-ωPBE-D3(BJ)": 19.8, "ωB97M-V in C-PCM": 6.0}, "energy_without_thermal_terms_by_ωB97M-V_kJ_per_mol": -63.5, "centre": "Si2", "centre's_charge": 1.93, "centre's_neighbours": [{"atoms": "Si2–N5", "group": "NH₂(Si), which leaves", "length_ang": 2.044, "bond_order": 0.36, "charge": -0.98, "hydrogen_bonds_accepted": 0}, {"atoms": "Si2–O1", "group": "OH", "length_ang": 1.626, "bond_order": 0.78, "charge": -0.93, "hydrogen_bonds_accepted": 0, "angle_from_the_leaving_atom": 87}, {"atoms": "Si2–O3", "group": "OH₂", "length_ang": 1.8, "bond_order": 0.49, "charge": -0.72, "hydrogen_bonds_accepted": 0, "angle_from_the_leaving_atom": 177}, {"atoms": "Si2–O4", "group": "OH", "length_ang": 1.637, "bond_order": 0.74, "charge": -0.91, "hydrogen_bonds_accepted": 0, "angle_from_the_leaving_atom": 83}, {"atoms": "Si2–F10", "group": "F", "length_ang": 1.622, "bond_order": 0.6, "charge": -0.59, "hydrogen_bonds_accepted": 0, "angle_from_the_leaving_atom": 87}]}, {"point": "saddle 4", "what": "Between the two ends of its descents, Si2–N5 breaks and H19 moves from O3 to O11.", "unstable_mode_per_cm": "175i", "that_mode_mostly_changes": ["Si2–N5"], "free_energy_at_25_C_kJ_per_mol": {"ωB97M-V": 19.1, "PBE0-D3(BJ)": 27.9, "r²SCAN-D4": 20.7, "LC-ωPBE-D3(BJ)": 29.7, "ωB97M-V in C-PCM": 14.6}, "energy_without_thermal_terms_by_ωB97M-V_kJ_per_mol": -52.7, "centre": "Si2", "centre's_charge": 1.96, "centre's_neighbours": [{"atoms": "Si2–N5", "group": "NH₂(Si), which leaves", "length_ang": 2.363, "bond_order": 0.21, "charge": -1.01, "hydrogen_bonds_accepted": 0}, {"atoms": "Si2–O1", "group": "OH", "length_ang": 1.614, "bond_order": 0.8, "charge": -0.92, "hydrogen_bonds_accepted": 0, "angle_from_the_leaving_atom": 82}, {"atoms": "Si2–O3", "group": "OH₂", "length_ang": 1.75, "bond_order": 0.54, "charge": -0.73, "hydrogen_bonds_accepted": 0, "angle_from_the_leaving_atom": 175}, {"atoms": "Si2–O4", "group": "OH", "length_ang": 1.619, "bond_order": 0.79, "charge": -0.92, "hydrogen_bonds_accepted": 0, "angle_from_the_leaving_atom": 81}, {"atoms": "Si2–F10", "group": "F", "length_ang": 1.612, "bond_order": 0.62, "charge": -0.58, "hydrogen_bonds_accepted": 0, "angle_from_the_leaving_atom": 81}], "other_changing_bonds": [{"atoms": "O3–H19", "length_ang": 1.063, "bond_order": 0.58}, {"atoms": "O11–H19", "length_ang": 1.426, "bond_order": 0.24}]}, {"point": "the products' complex", "molecules": "SiH₃O₃F + SiH₂NF₃ + H₃O⁺ + 3 H₂O", "free_energy_at_25_C_kJ_per_mol": {"ωB97M-V": -25.8, "PBE0-D3(BJ)": -27.8, "r²SCAN-D4": -31.2, "LC-ωPBE-D3(BJ)": -19.1, "ωB97M-V in C-PCM": -28.7}, "energy_without_thermal_terms_by_ωB97M-V_kJ_per_mol": -96.7, "centre": "Si2", "centre's_charge": 2.01, "centre's_neighbours": [{"atoms": "Si2–N5", "group": "NH₂(Si), which leaves", "length_ang": 3.859, "bond_order": 0, "charge": -1.04, "hydrogen_bonds_accepted": 1}, {"atoms": "Si2–O1", "group": "OH", "length_ang": 1.611, "bond_order": 0.81, "charge": -0.93, "hydrogen_bonds_accepted": 0}, {"atoms": "Si2–O3", "group": "OH", "length_ang": 1.627, "bond_order": 0.74, "charge": -0.88, "hydrogen_bonds_accepted": 1}, {"atoms": "Si2–O4", "group": "OH", "length_ang": 1.632, "bond_order": 0.74, "charge": -0.89, "hydrogen_bonds_accepted": 1}, {"atoms": "Si2–F10", "group": "F", "length_ang": 1.607, "bond_order": 0.63, "charge": -0.58, "hydrogen_bonds_accepted": 0}]}], "barrier": {"at_25_C_kJ_per_mol": {"ωB97M-V": 52.9, "PBE0-D3(BJ)": 56.5, "r²SCAN-D4": 50.0, "LC-ωPBE-D3(BJ)": 57.6, "ωB97M-V in C-PCM": 64.6}, "range_over_the_methods_kJ_per_mol": 14.6, "that_range_as_percent_of_ωB97M-V's_barrier": 28, "by_ωB97M-V_it_runs": "from the separate reactants to saddle 1", "its_parts_by_ωB97M-V_kJ_per_mol": {"energy_in_a_vacuum": -14.4, "the_continuum": -8.6, "zero_point_energy": 16.4, "thermal_enthalpy": -2.7, "minus_T_times_entropy": 62.2}, "the_same_rise_by_the_structures'_B3LYP-D4_kJ_per_mol": 54.0}, "rates": [{"celsius": 25, "barrier_by_ωB97M-V_kJ_per_mol": 52.9, "log10_of_the_rate_per_second_with_1_mol_per_L_of_etchant_with_its_parts_together": {"ωB97M-V": 3.5, "PBE0-D3(BJ)": 2.9, "r²SCAN-D4": 4.0, "LC-ωPBE-D3(BJ)": 2.7, "ωB97M-V in C-PCM": 1.5}}, {"celsius": 80, "barrier_by_ωB97M-V_kJ_per_mol": 64.6, "log10_of_the_rate_per_second_with_1_mol_per_L_of_etchant_with_its_parts_together": {"ωB97M-V": 3.3, "PBE0-D3(BJ)": 2.8, "r²SCAN-D4": 3.7, "LC-ωPBE-D3(BJ)": 2.6, "ωB97M-V in C-PCM": 1.6}}], "another_path": {"mechanism": "associative: the centre takes a new group, and the bond breaks afterwards", "points": ["the reactants' complex", {"point": "saddle 5", "what": "Between the two ends of its descents, Si2–F10 forms, H19 moves from F10 to O14, H25 moves from O13 to O1 and H27 moves from O14 to O12.", "unstable_mode_per_cm": "184i", "that_mode_mostly_changes": ["Si2–F10", "F10–H19", "O14–H19"], "free_energy_at_25_C_kJ_per_mol": {"ωB97M-V": 58.2, "PBE0-D3(BJ)": 61.9, "r²SCAN-D4": 53.8, "LC-ωPBE-D3(BJ)": 62.9, "ωB97M-V in C-PCM": 70.1}, "energy_without_thermal_terms_by_ωB97M-V_kJ_per_mol": -16.2, "centre": "Si2", "centre's_charge": 1.9, "centre's_neighbours": [{"atoms": "Si2–N5", "group": "NH(Si), which leaves", "length_ang": 1.727, "bond_order": 0.71, "charge": -1.23, "hydrogen_bonds_accepted": 0}, {"atoms": "Si2–O1", "group": "OH", "length_ang": 1.688, "bond_order": 0.62, "charge": -0.86, "hydrogen_bonds_accepted": 1, "angle_from_the_leaving_atom": 99}, {"atoms": "Si2–O3", "group": "OH", "length_ang": 1.634, "bond_order": 0.78, "charge": -0.9, "hydrogen_bonds_accepted": 0, "angle_from_the_leaving_atom": 118}, {"atoms": "Si2–O4", "group": "OH", "length_ang": 1.655, "bond_order": 0.71, "charge": -0.87, "hydrogen_bonds_accepted": 1, "angle_from_the_leaving_atom": 117}, {"atoms": "Si2–F10", "group": "F", "length_ang": 2.307, "bond_order": 0.17, "charge": -0.63, "hydrogen_bonds_accepted": 1, "angle_from_the_leaving_atom": 80}], "other_changing_bonds": [{"atoms": "O1–H25", "length_ang": 1.532, "bond_order": 0.18}, {"atoms": "F10–H19", "length_ang": 1.24, "bond_order": 0.32}, {"atoms": "O12–H27", "length_ang": 1.552, "bond_order": 0.18}, {"atoms": "O13–H25", "length_ang": 1.031, "bond_order": 0.64}, {"atoms": "O14–H19", "length_ang": 1.126, "bond_order": 0.5}, {"atoms": "O14–H27", "length_ang": 1.028, "bond_order": 0.65}]}, "intermediate 2", "saddle 3", "intermediate 3", "saddle 4", "the products' complex"], "barrier_at_25_C_kJ_per_mol": {"ωB97M-V": 58.2, "PBE0-D3(BJ)": 61.9, "r²SCAN-D4": 53.8, "LC-ωPBE-D3(BJ)": 62.9, "ωB97M-V in C-PCM": 70.1}}, "net_reaction": {"about": "That bond's reaction with the neutral reagent, between separate molecules in the continuum with no explicit water, each at 1 mol/L but for water, which is pure. Against eight measured equilibria, ωB97M-V's net reactions are 28 kJ/mol (109%) too favourable for the four in which HF replaces a borate's OH, and 6 (47%) off on average for the rest. Against the NBS tables (Wagman et al., J. Phys. Chem. Ref. Data 11, Suppl. 2, 1982), ωB97M-V in SMD hydrates a lone HF 14 kJ/mol (43%) too weakly, and a water 4 kJ/mol (16%) too strongly, which by itself makes the side with HF too high.", "smiles": "F + O[Si](O)(O)N[Si](F)(F)F >> N[Si](F)(F)F + O[Si](O)(O)F", "free_energy_at_25_C_kJ_per_mol": {"ωB97M-V": -78.7, "PBE0-D3(BJ)": -75.7, "r²SCAN-D4": -83.1, "LC-ωPBE-D3(BJ)": -75.3, "CCSD(T)": -79.1, "ωB97M-V in C-PCM": -79.3}, "energy_without_thermal_terms_by_ωB97M-V_kJ_per_mol": -66.1}, "other_saddles_or_held_points": {"about": "These are the structures' own B3LYP-D4 energies, with no thermal terms, above the reactants' complex. None is on the paths above.", "list": [{"between": ["the products' complex", "an adduct"], "is_a_saddle": true, "energy_kJ_per_mol": -5.4, "changing_bonds_ang": ["Si–N 2.41"]}, {"between": ["the products' complex", "a side reaction's product"], "is_a_saddle": true, "energy_kJ_per_mol": 13.9, "changing_bonds_ang": ["Si–N 2.34", "O–H 1.05", "O–Si 2.80", "O–H 1.47"]}, {"between": ["intermediate 1", "an adduct"], "is_a_saddle": true, "energy_kJ_per_mol": 33.6, "changing_bonds_ang": ["N–H 1.37", "O–H 1.16"]}, {"between": ["intermediate 2", "an adduct"], "is_a_saddle": true, "energy_kJ_per_mol": 45.4, "changing_bonds_ang": ["O–H 1.14", "N–H 1.62", "O–H 1.28", "O–H 1.05"]}]}, "starts_in_the_search": 8877, "series": ["Si(OH)₃ bound to N, in which what changes is the group that leaves", "Si(OH)₃–NHSiF₃ with each etchant"], "structures_ang": {"the separate cluster": ["O -2.214 -0.856 0.028", "Si -0.691 -0.526 0.511", "O -0.773 -0.375 2.138", "O 0.440 -1.610 0.039", "N -0.177 0.887 -0.328", "Si 1.222 1.124 -1.213", "F 1.352 0.213 -2.513", "F 2.561 0.841 -0.400", "F 1.304 2.630 -1.719", "H -2.801 -1.369 0.605", "H 0.039 -0.198 2.639", "H 0.555 -2.449 0.509", "H -0.816 1.686 -0.296"], "the reactants' complex": ["O -1.149 -0.406 -3.466", "Si -0.848 -0.560 -1.875", "O -1.873 -1.587 -1.106", "O -1.060 0.818 -1.014", "N 0.789 -1.101 -1.831", "Si 1.763 -1.514 -0.538", "F 3.052 -0.592 -0.369", "F 0.941 -1.406 0.816", "F 2.353 -2.988 -0.621", "F 0.717 2.726 -1.238", "O 0.896 1.122 2.586", "O -1.492 0.841 1.571", "O -2.289 -1.559 1.654", "O 2.281 2.238 0.503", "H -2.016 -0.101 -3.774", "H -1.979 -2.484 -1.459", "H -0.427 1.568 -1.165", "H -1.346 0.895 0.573", "H 1.406 2.508 -0.483", "H 1.280 0.263 2.829", "H 0.927 1.658 3.396", "H 1.227 -1.184 -2.754", "H -1.838 -0.127 1.724", "H -2.231 -1.698 0.681", "H -0.581 0.934 2.007", "H -3.227 -1.663 1.879", "H 2.916 1.566 0.202", "H 1.807 1.831 1.273"], "saddle 1": ["O -0.610 -0.158 -3.190", "Si -0.434 -0.163 -1.561", "O -1.337 -1.512 -1.128", "O -1.310 1.012 -0.756", "N 1.035 -0.730 -0.842", "Si 1.335 -2.285 -0.313", "F 2.882 -2.421 0.054", "F 0.558 -2.736 1.002", "F 1.044 -3.441 -1.370", "F 0.841 1.597 -1.967", "O 1.157 1.102 2.118", "O -1.433 0.706 1.806", "O -2.235 -1.677 1.520", "O 1.687 2.624 -0.008", "H -0.159 0.558 -3.663", "H -2.064 -1.783 -1.707", "H -1.063 1.927 -0.965", "H -1.448 0.925 0.812", "H 1.284 2.153 -0.945", "H 1.694 0.291 2.093", "H 1.410 1.552 2.942", "H 1.841 -0.106 -0.851", "H -1.751 -0.285 1.830", "H -1.988 -1.739 0.566", "H -0.460 0.767 2.057", "H -3.205 -1.708 1.540", "H 1.483 2.049 0.793", "H 1.246 3.481 0.132"], "intermediate 1": ["O 2.053 0.004 -0.625", "Si 0.898 1.252 -0.445", "O -0.392 0.120 -0.844", "O 0.258 1.465 1.109", "N 0.353 2.254 -1.766", "Si -0.952 1.825 -2.718", "F -0.821 0.507 -3.615", "F -2.394 1.742 -2.030", "F -1.155 2.982 -3.815", "F 2.164 2.356 -0.099", "O -2.654 -0.532 0.417", "O 1.826 -2.354 0.124", "O -1.087 -0.263 2.386", "O 0.370 -2.492 2.278", "H 2.975 0.283 -0.509", "H -0.118 -0.718 -1.243", "H 0.732 2.110 1.656", "H 0.814 3.144 -1.950", "H 1.903 -1.344 -0.203", "H 0.934 -2.628 3.060", "H -3.345 0.145 0.347", "H -1.906 -0.224 -0.165", "H 1.239 -2.412 0.956", "H 1.405 -2.882 -0.579", "H -0.498 0.451 1.924", "H -1.840 -0.417 1.690", "H -0.545 -1.108 2.409", "H -0.218 -3.267 2.249"], "saddle 2": ["O 1.873 0.027 -0.564", "Si 0.779 1.320 -0.433", "O -0.553 0.152 -0.860", "O 0.032 1.576 1.042", "N 0.317 2.253 -1.832", "Si -0.998 1.937 -2.811", "F -0.965 0.581 -3.656", "F -2.436 1.959 -2.117", "F -1.085 3.082 -3.927", "F 2.052 2.393 -0.077", "O -2.453 -0.505 0.481", "O 1.453 -2.399 -0.102", "O -1.065 -0.380 2.625", "O 0.590 -2.656 2.293", "H 2.805 0.267 -0.442", "H -0.292 -0.641 -1.353", "H 0.447 2.274 1.571", "H 0.854 3.096 -2.036", "H 1.652 -1.385 -0.289", "H 1.304 -2.728 2.949", "H -3.149 0.175 0.476", "H -1.571 -0.154 -0.177", "H 2.276 -2.907 -0.221", "H 1.136 -2.519 0.872", "H -0.550 0.335 2.181", "H -2.038 -0.515 1.421", "H -0.482 -1.169 2.592", "H 0.067 -3.469 2.394"], "intermediate 2": ["O 0.733 -0.832 -0.062", "Si -0.133 -0.292 1.501", "O -0.207 -1.900 1.892", "O -1.375 0.325 0.544", "N 1.243 0.712 1.861", "Si 1.371 1.725 3.183", "F 0.281 2.886 3.269", "F 2.778 2.479 3.134", "F 1.337 1.024 4.615", "F -0.886 0.240 2.941", "O -2.085 -0.614 -1.737", "O -0.847 0.840 -3.393", "O -0.515 -2.731 -1.498", "O 1.350 1.106 -1.749", "H 0.983 -0.116 -0.721", "H -0.649 -2.092 2.732", "H -2.094 0.753 1.033", "H 2.057 0.675 1.246", "H 1.389 1.953 -1.274", "H -1.625 -0.005 -2.448", "H 0.334 -1.591 -0.570", "H -1.599 -1.492 -1.756", "H -1.277 1.692 -3.567", "H -1.850 -0.213 -0.824", "H -0.063 -3.081 -2.283", "H -0.846 -3.507 -1.014", "H -0.025 1.050 -2.887", "H 2.222 1.008 -2.165"], "saddle 3": ["O -0.010 2.395 -1.199", "Si -0.728 1.435 -0.065", "O 0.931 1.227 0.675", "O -1.246 1.880 1.439", "N -0.808 -0.354 -0.436", "Si -2.053 -0.929 -1.470", "F -3.481 -0.905 -0.790", "F -2.134 -0.224 -2.886", "F -1.762 -2.460 -1.784", "F -2.291 1.600 -0.755", "O 1.440 -1.470 -1.937", "O 2.906 0.511 -0.772", "O 1.086 -0.151 2.965", "O -0.781 -1.598 1.758", "H -0.599 2.720 -1.896", "H 1.019 0.758 1.551", "H 1.703 -2.388 -1.767", "H -0.848 -0.992 0.706", "H 0.098 -0.716 -0.798", "H -2.196 2.058 1.509", "H 1.737 0.983 0.085", "H 1.290 -1.423 -2.894", "H 3.182 1.180 -1.418", "H 2.492 -0.216 -1.298", "H 0.854 0.335 3.774", "H 1.938 -0.580 3.150", "H -0.106 -1.130 2.330", "H -1.634 -1.548 2.224"], "intermediate 3": ["O 1.067 1.548 0.238", "Si -0.361 0.830 0.535", "O 0.338 -0.718 1.132", "O -1.290 0.184 -0.649", "N -1.241 2.570 -0.075", "Si -1.652 2.502 -1.768", "F -1.824 4.000 -2.277", "F -0.501 1.918 -2.678", "F -3.048 1.822 -2.051", "F -1.067 1.075 1.975", "O 2.180 -1.814 -0.214", "O 3.578 0.461 0.332", "O -1.473 -2.438 -1.030", "O -1.287 -2.665 1.784", "H 1.937 1.094 0.350", "H -0.291 -1.431 1.469", "H -1.307 -0.797 -0.837", "H -2.093 2.703 0.490", "H 1.058 -1.192 0.555", "H 1.967 -1.903 -1.157", "H -0.640 3.374 0.149", "H 2.843 -1.086 -0.155", "H 4.172 0.915 -0.288", "H 4.053 0.450 1.179", "H -1.426 -2.725 -0.094", "H -0.702 -2.843 -1.457", "H -0.891 -3.400 2.280", "H -2.099 -2.434 2.265"], "saddle 4": ["O 1.025 1.463 0.135", "Si -0.327 0.655 0.483", "O 0.359 -0.841 1.078", "O -1.316 0.123 -0.683", "N -1.316 2.707 -0.144", "Si -1.646 2.765 -1.816", "F -1.803 4.255 -2.356", "F -0.475 2.153 -2.689", "F -3.009 2.038 -2.159", "F -1.052 1.023 1.875", "O 2.361 -1.851 0.005", "O 3.575 0.556 0.327", "O -1.772 -2.476 -0.952", "O -1.196 -2.781 1.802", "H 1.932 1.086 0.263", "H -0.250 -1.575 1.431", "H -1.441 -0.861 -0.823", "H -2.162 2.766 0.433", "H 1.186 -1.297 0.592", "H 2.223 -2.071 -0.931", "H -0.670 3.430 0.190", "H 2.971 -1.073 0.014", "H 4.152 0.973 -0.334", "H 4.026 0.685 1.178", "H -1.613 -2.784 -0.035", "H -1.126 -2.954 -1.495", "H -0.730 -3.543 2.183", "H -1.908 -2.571 2.429"], "the products' complex": ["O 0.702 0.883 2.253", "Si -0.630 -0.020 2.180", "O -1.401 0.024 0.748", "O -0.419 -1.612 2.470", "N -1.669 2.414 -0.627", "Si -0.556 2.465 -1.891", "F 0.920 2.505 -1.310", "F -0.707 1.175 -2.801", "F -0.661 3.705 -2.881", "F -1.585 0.585 3.323", "O 1.602 -1.081 -1.728", "O 2.491 0.602 0.273", "O -0.766 -1.729 -1.133", "O -0.652 -3.647 0.554", "H 1.397 0.780 1.548", "H -1.517 0.903 0.283", "H 0.047 -1.898 3.272", "H -2.659 2.359 -0.888", "H -1.072 -1.028 -0.485", "H 1.655 -0.584 -2.560", "H -1.560 3.119 0.109", "H 1.944 -0.470 -1.030", "H 2.593 1.473 -0.145", "H 3.380 0.363 0.583", "H -0.697 -2.579 -0.557", "H 0.203 -1.459 -1.407", "H 0.149 -4.193 0.518", "H -0.534 -3.055 1.330"], "saddle 5": ["O -1.391 -1.047 -1.526", "Si -0.024 -0.062 -1.631", "O 0.250 -0.038 -3.242", "O -0.698 1.291 -0.958", "N 1.055 -0.976 -0.640", "Si 0.728 -2.366 0.224", "F 2.031 -2.831 1.014", "F -0.427 -2.247 1.315", "F 0.285 -3.612 -0.665", "F 1.798 1.353 -1.641", "O -1.652 0.862 1.550", "O 1.083 0.634 2.286", "O -3.036 -0.931 0.424", "O 2.380 2.031 0.548", "H -1.551 -1.713 -2.212", "H 1.036 0.453 -3.526", "H -0.129 2.075 -0.974", "H 0.112 0.683 2.137", "H 2.132 1.707 -0.501", "H -2.124 1.582 1.998", "H -1.340 1.225 0.683", "H 1.997 -0.601 -0.525", "H 1.223 0.979 3.182", "H -2.568 -0.196 0.998", "H -2.447 -1.022 -0.418", "H -3.909 -0.594 0.149", "H 1.861 1.471 1.237", "H 3.328 1.889 0.713"]}, "run_times": ["search by a learned potential (OrbMol-v2) plus a model of solvation (28 atoms): 648 s on 32 vCPUs (AMD EPYC).", "convergence of saddles, with the descents to their ends, by B3LYP-D4 in C-PCM water, in PySCF, 8 runs (28 atoms): 583 to 3,156 s each on 16 vCPUs (AMD EPYC, Intel Xeon).", "relaxation of the lowest candidates by B3LYP-D4 in C-PCM water, in PySCF, 5 runs (28 atoms): 432 to 852 s each on 16 vCPUs (AMD EPYC).", "vibrations by B3LYP-D4 in C-PCM water, in PySCF, 10 runs (28 atoms): 543 to 1,138 s each on 32 vCPUs (AMD EPYC, Intel Xeon).", "def2-TZVPD single points in PySCF, in four functionals in SMD water, and in ωB97M-V also in C-PCM and a vacuum, 12 runs (28 atoms): 569 to 788 s each on 8 vCPUs (AMD EPYC, Intel Xeon).", "search by a learned potential (OrbMol-v2) plus a model of solvation, 2 runs (13 to 15 atoms): 114 to 392 s each on 16 vCPUs (AMD EPYC).", "relaxation of the lowest candidates by B3LYP-D4 in C-PCM water, in PySCF, 5 runs (2 to 15 atoms): 12 to 199 s each on 4 vCPUs (AMD EPYC, Intel Xeon).", "vibrations by B3LYP-D4 in C-PCM water, in PySCF (13 atoms): 171 s on 16 vCPUs (AMD EPYC).", "vibrations by B3LYP-D4 in C-PCM water, in PySCF, 4 runs (2 to 15 atoms): 7 to 311 s each on 4 vCPUs (AMD EPYC).", "search by a learned potential (OrbMol-v2) plus a model of solvation, 3 runs (2 to 8 atoms): 11 to 142 s each on 4 vCPUs (AMD EPYC).", "def2-TZVPD single points in PySCF, in four functionals in SMD water, and in ωB97M-V also in C-PCM and a vacuum, 5 runs (2 to 15 atoms): 11 to 250 s each on 4 vCPUs (AMD EPYC)."]}